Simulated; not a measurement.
{"formula": "Ta2O5", "space_group": "C2/m", "property": "core-level binding energy in X-ray photoemission", "of": {"line": "O 1s"}, "method": {"name": "HSE06 without the valence electrons' spin–orbit coupling, with a core electron taken out of one atom in a supercell of 63 atoms, and the valence electrons relaxed (ΔSCF)", "program": "dft", "known_error": "In our tests without moments, this calculation in HSE06 missed 25 measured lines of B to Ti by 0.45 eV on average, mostly on the low side."}, "notes": ["The hole leaves the supercell charged. The DFT code adds 0.46 eV for its periodic images, with the electrons' permittivity of 4.3 to 5.5 that it gives in r²SCAN.", "Counted from the valence band's top, an energy tells as much of that top as of the atom's charge, and a spectrum that is counted from the Fermi level would lie higher.", "The sites of O are numbered as the structure lists them, and a value without a site is the mean over its atoms.", "The energies are the calculation's own, with no measured line to set their scale. In the supercell, the DFT code's search for a lower state of the electrons was off. Satellites, vibrations and surfaces are left out.", "The remaining notes are on the crystal's structure and ground state.", "The gap in r²SCAN is typically 20 to 30% too narrow, by our tests."], "caution": "The crystal's structure or ground state is in some doubt; see the notes after the results.", "structure": {"cell": {"a": 12.996, "b": 3.836, "c": 3.879, "beta": 90.36}, "sites": [["Ta", "4i", 0.1459, 0, 0.0296], ["O", "2a", 0, 0, 0], ["O", "4i", 0.1491, 0, 0.5081], ["O", "4i", 0.3148, 0, 0.9983]], "relaxed_in": "r²SCAN", "starting_structure": "a calculated one from the Open Quantum Materials Database"}, "values": {"binding_energy_from_the_valence_band_top_eV": 526.98, "binding_energy_from_the_valence_band_top_by_site_eV": {"O1": 527.36, "O2": 526.33, "O3": 527.44}, "counted_from": "the valence band's top"}, "ground_state": {"method": "r²SCAN", "program": "dft", "energy_above_hull_meV_per_atom": 14, "magnetic_order": "none"}, "notes_on_the_results": {"notes": ["The same calculation in plain r²SCAN gives a mean of 528.37 eV. Part of that difference is the core's own, and alike in all of the element's crystals.", "The remaining notes are on the crystal's structure and ground state.", "The crystal lies 14 meV per atom above another structure of this formula, one built by analogy with a form of Nb₂O₅, in space group C2/c."]}, "run_times": {"this_property": ["HSE06 single point (7 atoms, 81 k-points): 8 s on 16 vCPUs (AMD EPYC).", "r²SCAN DFPT permittivity and Born charges with their ground state (7 atoms, 216 k-points, further k-points of its own for the field's response): 10 s on 16 vCPUs (AMD EPYC).", "pydefect, image-charge correction: 3 s on 4 vCPUs (AMD EPYC).", "HSE06 ΔSCF core-level binding energy from a ground state and a spin-polarised core-hole run, 3 runs (63 atoms, 9 k-points): 24 to 34 min each on 16 vCPUs (AMD EPYC), summing to 91 min.", "r²SCAN single point (7 atoms, 81 k-points): 7 s on 4 vCPUs (AMD EPYC).", "r²SCAN ΔSCF core-level binding energy from a ground state and a spin-polarised core-hole run, 3 runs (63 atoms, 9 k-points): 47 to 76 s each on 16 vCPUs (AMD EPYC), summing to 3.2 min.", "Together these used 25 vCPU-hours."]}}